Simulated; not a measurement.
{"formula": "Sr4P2O", "space_group": "P2_1/m", "property": "Bader charges", "method": {"name": "r²SCAN+rVV10, with Bader's analysis of the density", "program": "our DFT code", "known_error": "In our tests on over 100 crystals, our DFT code's and VASP's mean charges of an element differed by 0.01 e in the median, and by about 0.3 e at most, in perchlorates, where our DFT code's match a calculation with all the electrons."}, "notes": ["Sites are numbered by element in the order of the structure's list, and are given only where an element's atoms differ by 0.05 e or more.", "A Bader charge is not an oxidation state: in a salt it's usually smaller, and in an alloy it also counts how the atoms share the space.", "Our own script averages the atoms' charges, and gives any maximum of the density on a bond between two like atoms of a non-metal or metalloid to those atoms."], "caution": "The crystal's structure or ground state is in some doubt; see the notes after the results.", "structure": {"cell": {"a": 6.968, "b": 6.831, "c": 8.752, "beta": 108.71}, "sites": [["Sr", "2e", 0.0478, 0.25, 0.3606], ["Sr", "2e", 0.0673, 0.25, 0.9191], ["Sr", "4f", 0.486, 0.0068, 0.2518], ["P", "2e", 0.7082, 0.25, 0.0491], ["P", "2e", 0.7629, 0.25, 0.5661], ["O", "2e", 0.25, 0.25, 0.1938]], "relaxed_in": "r²SCAN+rVV10", "starting_structure": "a calculated one from the Alexandria database"}, "values": {"mean_charges_e": {"Sr": 1.41, "P": -2.07, "O": -1.49}, "charges_of_unlike_sites_e": {"P1": -2.04, "P2": -2.11}, "mean_basin_volumes_Å3": {"Sr": 21.8, "P": 46.5, "O": 17.2}}, "ground_state": {"method": "r²SCAN+rVV10", "program": "our DFT code", "energy_above_hull_meV_per_atom": 125, "magnetic_order": "none"}, "notes_on_the_results": {"notes": ["The remaining notes are on the crystal's structure and ground state.", "The crystal lies 125 meV per atom above another structure of this formula, one from the Materials Project in space group I4/mmm.", "At its size, the gap in r²SCAN+rVV10 is typically 20 to 40% too narrow, by our tests, and can be under half the real one."]}, "run_times": {"this_property": ["Our DFT code, r²SCAN+rVV10 single point with Bader charges (14 atoms, 96 k-points): 16 s on 16 vCPUs (Intel Xeon)."]}}